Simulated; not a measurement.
{"fragment": "Al(CH3CH(CH2)CH3)2(iPr-amd)", "formula": "AlC16H35N2", "abbreviations": {"CH3CH(CH2)CH3": "isobutyl, C4H9", "iPr-amd": "N,N'-diisopropylacetamidinate, C8H17N2"}, "face": "NiAl(110)", "about": "Part of a network of reactions for the thermal atomic layer deposition of NiAl on itself. The slab was cut from the crystal at rev-vdW-DF2's lattice (a = 2.881 Å), and is 6.2 Å thick, with its lowest 50% of atoms held and Al and Ni outermost. In rev-vdW-DF2 it had the lowest surface energy of 8 endings of 5 low-index faces that aren't polar, each in its smallest cell, at chemical potentials midway between those of the film's equilibria with its two neighbouring solids. In rev-vdW-DF2's tests of this slab with Cl, CO and an adatom, a finer k-mesh than the energies' moved an energy of adsorption by up to 0.02 eV (1.2%), a wider cell (where the site was the same) by 0.01 eV (1.1%), and more held layers by 0.04 eV (2.9%), where the percentages are of those energies' mean size.", "method": "Plane-wave PAW DFT. rev-vdW-DF2 made the structures and vibrations, from starts that learned potentials proposed, and r²SCAN+rVV10, optB88-vdW and RPBE are single points on those structures. optB88-vdW is close kin to rev-vdW-DF2, so their agreement shows little, and RPBE has no dispersion, so it binds large fragments too weakly. A star marks what is adsorbed. Each fragment is alone in its cell on a clean face, where a film that grows is crowded and rough. Energies are electronic, with no zero-point energy unless they say so. The slab is Al56Ni56, with its lowest 56 atoms held, in a cell of 1.64 nm² by 30 Å, with a dipole correction. Its k-mesh is 2×2 shifted for structures and 3×3 for energies, which are extrapolated from a Gaussian smearing of 0.2 eV. Each energy had a search for lower electronic states. rev-vdW-DF2's also tested for a magnet, and the other methods have spin only where it found one. Free molecules and solids were relaxed in rev-vdW-DF2 too, in cells and meshes of their own, and each method has one cutoff for them and the slab. Atoms count as bonded within 1.22 times the sum of their covalent radii plus 0.1 Å, and hollows of different stacking aren't told apart. Wavenumbers are with the slab held still, so by the reduced mass the stretch of a bond to one of its atoms is too low, by up to about half where that atom is much the lighter.", "search": "The learned potential PET-MAD relaxed 112 starts, which were made by docking it at random sites. It then tried 96 changes to the lowest. Another learned potential relaxed 144 more starts. DFT relaxed 4 of the proposed structures.", "known_errors": ["Against 9 binding energies of H, O and small molecules on Ru, Rh and Ir, derived from measurements, the mean absolute error was 0.33 eV (29% of the mean size) in rev-vdW-DF2, 0.49 (43%) in r²SCAN+rVV10, 0.33 (29%) in optB88-vdW and 0.29 (25%) in RPBE. In rev-vdW-DF2, all of them were too strong. RPBE's error is mostly that of NH₃ and two alkanes, which it binds too weakly or not at all. In rev-vdW-DF2, 7 differences between them of over 0.2 eV (0.61 on average) were 25% off, and 100% had the right sign. So rev-vdW-DF2 missed our pass mark (0.2 eV and 25%, with differences under 50% off and 85% right in sign). Trends between faces are barely tested. No measured case had a halogen, a precursor or a large ligand, or was on Mo or a compound.", "In all 26 whole reactions that were checked against tabulated enthalpies (of metal halides, carbonyls and RuO₄), all four methods put the way from the gaseous precursor to the film too far uphill, by a mean 1.6 to 1.9 eV a molecule (47% to 57% of the mean size). Their spread doesn't show this error, and how it's shared among the steps is unknown.", "A random 75 early fragments were searched again, about three times as hard and from another seed. In rev-vdW-DF2 that found a state over 0.1 eV lower (3% of a mean formation energy) in 6 of them, by at most 0.8 eV. The larger ones among them had had about 50 to 65 starts on PET-MAD, where later ones have 112."], "first_starts_that_became_something_else_on_PET-MAD": {"Al(CH3CH(CH2)CH3)(iPr-amd)* + CH3CH(CH2)CH3*": 2}, "adsorption_energy_eV": {"reaction": "Al(CH3CH(CH2)CH3)2(iPr-amd)(g) → Al(CH3CH(CH2)CH3)2(iPr-amd)*", "rev-vdW-DF2": -1.1, "r²SCAN+rVV10": -1.17, "optB88-vdW": -1.34, "RPBE": 0.49, "range": "1.83 eV, 179% of their mean size (0.24 eV without RPBE)", "signs": "differ, but only by RPBE's"}, "formation_energy_eV": {"reaction": "Al(solid) + 16 CH4(g) + 2 NH3(g) → Al(CH3CH(CH2)CH3)2(iPr-amd)* + 17.5 H2(g)", "rev-vdW-DF2": 9.4, "r²SCAN+rVV10": 10.84, "optB88-vdW": 8.78, "RPBE": 14.31, "range": "5.53 eV, 51% of their mean size (2.06 eV without RPBE)", "signs": "agree"}, "desorption": {"about": "Whole, by detailed balance with an ideal gas, assuming that every collision sticks with no barrier, on 15 sites a nm². It may react sooner. The adsorbate's atoms vibrate harmonically on a rigid slab, with imaginary modes and those under 50 cm⁻¹ raised to that, which understates the entropy of what is loosely bound.", "°C": [200, 300, 400], "rev-vdW-DF2_zero_point_change_on_adsorbing_eV": -0.01, "free_energy_of_adsorption_at_10_Pa_eV": {"rev-vdW-DF2": [0.38, 0.68, 0.98], "r²SCAN+rVV10": [0.31, 0.61, 0.91], "optB88-vdW": [0.14, 0.45, 0.75]}, "log10_rate_constant_per_s": {"rev-vdW-DF2": [7.7, 9.6, 11.0], "r²SCAN+rVV10": [7.0, 9.0, 10.4], "optB88-vdW": [5.2, 7.6, 9.2], "range": [2.5, 2.0, 1.8]}, "unbound_at_this_structure_or_too_weakly_bound_for_a_rate_in": ["RPBE"]}, "in_rev-vdW-DF2": {"bonded": "no bond to the slab", "bonds_to_the_slab_Å": "none, and the nearest contact is 2.26 Å", "own_bonds_Å": {"Al1–C2": 2.01, "C2–C5": 1.52, "C5–C7": 1.53, "C5–C11": 1.53, "Al1–C15": 1.98, "C15–C18": 1.54, "C18–C20": 1.53, "C18–C24": 1.53, "Al1–C32": 2.37, "C28–C32": 1.5, "Al1–N33": 1.94, "C32–N33": 1.34, "N33–C34": 1.46, "C34–C36": 1.53, "C34–C40": 1.53, "Al1–N44": 1.95, "C32–N44": 1.34, "N44–C45": 1.46, "C45–C47": 1.53, "C45–C51": 1.53}, "bader_charge_e": -0.1, "bader_charges_e": {"Al1": 2.33, "C2": -0.66, "C5": 0.07, "C7": 0.02, "C11": 0.01, "C15": -0.66, "C18": 0.09, "C20": 0.03, "C24": 0.02, "C28": 0.0, "C32": 0.97, "N33": -1.35, "C34": 0.39, "C36": 0.02, "C40": 0.02, "N44": -1.34, "C45": 0.39, "C47": 0.02, "C51": 0.02}, "work_function_eV": {"clean": 4.87, "with_it": 4.58}, "largest_move_of_a_slab_atom_Å": 0.04, "wavenumbers_cm-1": "12 27 31 37 42 48 51 57 59 71 78 82 89 90 105 117 119 130 135 157 171 184 218 225 232 233 237 242 251 267 273 276 284 301 304 347 362 374 377 384 392 409 434 453 480 497 550 559 586 628 629 650 697 790 805 823 825 867 893 897 899 900 922 928 930 931 938 943 945 954 991 999 1005 1007 1054 1061 1106 1113 1119 1135 1147 1150 1158 1163 1168 1176 1190 1243 1280 1293 1294 1295 1298 1306 1308 1316 1341 1343 1344 1345 1348 1356 1362 1363 1367 1376 1390 1399 1414 1423 1429 1430 1430 1431 1433 1435 1439 1442 1444 1444 1448 1450 1451 1455 1455 1468 1484 2564 2784 2832 2842 2869 2873 2883 2912 2920 2921 2925 2925 2927 2928 2939 2940 2942 2974 2980 2981 2982 2987 2988 2991 2993 2998 3002 3005 3006 3009 3010 3011 3017 3017 3032", "structure_Å": "Al1 0.00 0.00 4.50; C2 -0.44 -1.22 2.96; H3 0.38 -0.94 2.25; H4 -1.39 -0.81 2.54; C5 -0.52 -2.73 3.09; H6 -0.64 -3.17 2.05; C7 -1.76 -3.18 3.87; H8 -1.84 -4.28 3.89; H9 -2.68 -2.78 3.41; H10 -1.73 -2.82 4.91; C11 0.77 -3.33 3.65; H12 0.72 -4.44 3.66; H13 0.95 -2.99 4.68; H14 1.64 -3.04 3.04; C15 -0.25 -0.62 6.36; H16 -1.31 -0.47 6.63; H17 -0.11 -1.72 6.38; C18 0.63 0.00 7.46; H19 1.70 -0.14 7.18; C20 0.43 -0.70 8.81; H21 -0.62 -0.58 9.14; H22 1.08 -0.28 9.59; H23 0.63 -1.78 8.74; C24 0.39 1.50 7.60; H25 1.02 1.94 8.39; H26 -0.66 1.69 7.87; H27 0.60 2.04 6.66; C28 1.27 3.52 3.52; H29 2.14 3.46 2.84; H30 0.48 4.11 3.02; H31 1.58 4.06 4.43; C32 0.77 2.15 3.88; N33 -0.51 1.82 4.05; C34 -1.65 2.71 3.88; H35 -1.52 3.29 2.94; C36 -1.78 3.72 5.04; H37 -1.95 3.18 5.98; H38 -2.63 4.39 4.86; H39 -0.88 4.33 5.14; C40 -2.91 1.87 3.75; H41 -2.83 1.17 2.91; H42 -3.80 2.51 3.59; H43 -3.08 1.28 4.67; N44 1.57 1.09 4.10; C45 3.02 1.09 4.00; H46 3.32 1.67 3.10; C47 3.68 1.74 5.23; H48 4.77 1.75 5.12; H49 3.42 1.18 6.14; H50 3.35 2.78 5.36; C51 3.50 -0.34 3.83; H52 3.21 -0.95 4.70; H53 4.59 -0.38 3.73; H54 3.06 -0.80 2.92"}, "run_times": ["a search for a fragment's poses with the learned potential PET-MAD (166 atoms): 1,834 s on 16 vCPUs (AMD EPYC).", "relaxations with a learned potential, and not DFT (166 atoms): 67 s on one shared H100.", "rev-vdW-DF2 relaxation of a slab, 5 runs (112 to 166 atoms): 39 to 559 s each on 16 vCPUs (AMD EPYC, Intel Xeon).", "rev-vdW-DF2 single point on a slab, with a search for lower electronic states, 3 runs (112 to 166 atoms): 67 to 851 s each on 16 vCPUs (AMD EPYC).", "r²SCAN+rVV10 single point on a slab, with a search for lower electronic states, 2 runs (112 to 166 atoms): 319 to 579 s each on 16 vCPUs (AMD EPYC, Intel Xeon).", "optB88-vdW single point on a slab, with a search for lower electronic states, 2 runs (112 to 166 atoms): 89 to 162 s each on 16 vCPUs (Intel Xeon).", "RPBE single point on a slab, with a search for lower electronic states, 2 runs (112 to 166 atoms): 77 to 94 s each on 16 vCPUs (AMD EPYC).", "rev-vdW-DF2 force constants of an adsorbate by finite differences in the DFT code, 9 runs (166 atoms): 1,102 to 2,964 s each on 16 vCPUs (AMD EPYC, Intel Xeon)."]}